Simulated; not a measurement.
{"formula": "Ba2SiO4", "space_group": "Pnma", "property": "relaxed structure and formation energy", "method": {"name": "r²SCAN", "program": "dft", "known_error": "On oxides and halides in our tests, it missed measured formation enthalpies by 0.07 eV per atom and volumes by 1% on average. Its competing phases and elements may have used one too. Put on one zero, their energies agreed within 0.13 meV per atom in nine of ten, but about one magnetic run in fifty ended in another state."}, "notes": ["A learned potential took the relaxation's first steps, and DFT finished it. No distortion of lower symmetry was looked for, except any that an order of spins or orbitals brings, so the crystal may be unstable against one.", "The hull is built from a list of measured and predicted phases of these elements, in the same method. Most of those were relaxed by a learned potential and then loosely by DFT, which in a few left the potential's cell as it was.", "A label such as Ba1 counts that element's sites, in the structure's order.", "The formation energy is relative to bcc Ba, diamond Si and O₂ molecules.", "The gap in r²SCAN is typically 20 to 30% too narrow, by our tests."], "values": {"formation_energy_eV_per_atom": -3.264, "energy_above_hull_meV_per_atom": 0, "cohesive_energy_eV_per_atom": 6.14, "band_gap_eV": 5.4, "gap_is_direct": true, "least_direct_gap_eV": 5.4, "density_g_per_cm3": 5.44, "volume_Å3_per_atom": 15.99, "magnetic_order": "none", "dimensions_of_bonding": 3, "is_polar": false, "nearest_neighbours_Å": {"Si–O": 1.63, "Ba–O": 2.64}, "neighbours": {"Ba1": "9 O at 2.68 to 3.11 Å", "Ba2": "10 O at 2.64 to 3.23 Å [1 more O at 3.58 Å]", "Si": "4 O (3 at 1.63 and 1 at 1.65 Å) [SiO₄ tetrahedron]", "O1": "1 Si at 1.65 Å and 5 Ba at 2.68 to 3.11 Å", "O2": "1 Si at 1.63 Å and 4 Ba (1 at 2.64, 1 at 2.86 and 2 at 3.11 Å)", "O3": "1 Si at 1.63 Å and 5 Ba at 2.70 to 3.23 Å"}, "shortest_distances_of_other_pairs_Å": {"Ba–Si": 3.26, "Ba–Ba": 3.79}, "lowest_mixture_of_other_formulas": [{"formula": "Ba3SiO5", "space_group": "I4/mcm", "share_of_atoms": 0.643, "formation_energy_eV_per_atom": -3.157, "structure_is_from": "the Materials Project"}, {"formula": "BaSiO3", "space_group": "C2/c", "share_of_atoms": 0.357, "formation_energy_eV_per_atom": -3.243, "structure_is_from": "the Materials Project"}], "energy_above_that_mixture_meV_per_atom": -76}, "measured": ["Measured: density 5.48 g/cm³ (Eu2+-activated phosphor).", "Measured: density 5.4 g/cm³.", "Measured: formation enthalpy -2287.8 kJ/mol, or -3.3874 eV/atom (298 K).", "Measured: formation enthalpy -2272.3 kJ/mol (orthorhombic, 298 K).", "Measured: formation enthalpy -544.8 kcal/mol.", "Measured: volume 15.84 Å³/atom (diffraction)."], "structure": {"cell": {"a": 7.521, "b": 5.802, "c": 10.257}, "sites": [["Ba", "4c", 0.0086, 0.25, 0.1943], ["Ba", "4c", 0.3389, 0.25, 0.9155], ["Si", "4c", 0.272, 0.25, 0.5794], ["O", "4c", 0.1941, 0.25, 0.4291], ["O", "4c", 0.4885, 0.25, 0.584], ["O", "8d", 0.1929, 0.0189, 0.6498]], "relaxed_in": "r²SCAN", "before_relaxation": {"source": "a calculated one from the Materials Project", "space_group": "Pnma", "cell": {"a": 7.559, "b": 5.828, "c": 10.284}, "sites": [["Ba", "4c", 0.0081, 0.25, 0.1937], ["Ba", "4c", 0.3398, 0.25, 0.9149], ["Si", "4c", 0.2717, 0.25, 0.5801], ["O", "4c", 0.1927, 0.25, 0.4303], ["O", "4c", 0.4873, 0.25, 0.5839], ["O", "8d", 0.1935, 0.0198, 0.6509]]}}, "notes_on_the_results": {"notes": ["Through its 9 O, Ba1 shares faces with 8 Ba, edges with 2 Ba and 3 Si, and corners with 5 Ba and 3 Si. Through its 10 O, Ba2 shares faces with 8 Ba and 1 Si, edges with 2 Ba and 3 Si, and corners with 9 Ba and 1 Si. Through its 4 O, Si shares a face with 1 Ba, edges with 6 Ba, and corners with 4 Ba.", "No other structure of this formula was found to lie lower.", "The relaxed crystal is itself among the listed phases, one from the Materials Project, and the Materials Project or the COD lists a sample in its space group.", "No moments survive from a start with parallel spins.", "The band gap is direct, at Γ."]}, "run_times": {"relaxation_and_ground_state": ["r²SCAN single point (28 atoms, 24 k-points, spin-polarised): 20 s on 4 vCPUs (AMD EPYC).", "r²SCAN single point (28 atoms, 90 k-points): 7 s on 16 vCPUs (AMD EPYC).", "r²SCAN relaxation (28 atoms, 24 k-points, 5 steps): 9 s on 16 vCPUs (Intel Xeon).", "r²SCAN single point with band energies, 2 runs (28 atoms, 24 k-points): 6 s (bands at 14 k-points) and 9 s (bands at 57 k-points) on 16 vCPUs (AMD EPYC).", "Together these used 9.6 vCPU-minutes."]}}